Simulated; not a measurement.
{"about": "The threshold displacement energy is the least kinetic energy that one atom of a crystal has to be given for a defect to be left behind. It decides which ions and electrons damage the crystal in plasma etching, ion implantation and electron microscopy, and it depends strongly on the direction of the kick. This record gathers one atom's thresholds in all the directions that were calculated, each of which has a record of its own. Simulators of implantation and radiation damage take the mean over directions. The damage may be among any of the crystal's elements, and not only the struck one.", "case": "Al, bonded to 6 O, in Al2O3 (corundum structure)", "method": "Born–Oppenheimer molecular dynamics in r²SCAN, in VASP (plane waves to 400 eV, the PAW files Al_GW, O_GW_new, the Γ point alone, no spin, and Gaussian smearing of 0.1 eV), in a cell of 190 atoms at the lattice constants of r²SCAN. One atom of the relaxed crystal is given the kick, and our own velocity Verlet integrator moves the atoms on VASP's forces. Friction on the half of the atoms that lie farthest from the kick stands in for the rest of the crystal. A trajectory ends once every atom is back on a site of its own element, though not necessarily its first one, or once the damage has stopped changing. What is left is then relaxed, and counts as damage if an atom is still out of place and the cell lies over 0.5 eV above the perfect one. The kick is raised in strides of 20%, or more while no atom gets far, and the first stride that leaves damage is halved. Where an atom first went over 1.8 bonds and came back, at under two thirds of the threshold, the kicks 9.5% on either side are tried too.", "limits": "The nuclei are classical and start at rest, with no thermal or zero-point motion, which would blur the threshold. The electrons stay in their lowest state without spin, so excited states and doping play no part. The cell as a whole is neutral, though a vacancy and an interstitial in it can take opposite charges. Damage counts as lasting if it's still there at the end, however small the barrier to its healing, so much of it may not survive at room temperature. A stronger kick doesn't always leave more damage, and a narrow window of damage can be missed between the kicks that were tried, or below them.", "tests_of_the_method": "The cell's size, the friction and the rules for ending a trajectory were tested without DFT, on 180 thresholds in eight classical models of Si, diamond, SiC, GaN, CdTe, quartz and MgO, against longer runs in cells of about 4,000 atoms with no friction, and with the damage relaxed in both. Of the thresholds for any damage, 60% were the same and 86% within 20%, but 8% differed by over a factor of 1.5, and those for a vacancy and an interstitial did about as well. In the same models a search in steps of 9.5% found a lower window of damage in a tenth of the cases, a median 30% lower. The PAW files' errors at short range are from two free atoms' energy in r²SCAN, in VASP at 400 eV, less that with all electrons, in PySCF. Of 24 relaxed vacancy–interstitial pairs that were drawn at random (in Al2O3, AlN, GaAs, Ge, MgO, Si3N4, SiC, SiGe, SiO2), and run for 0.5 ps at about 250 K, 24 lasted. ", "lab_check": "In oxides this method missed its check against measurements. It sets r²SCAN's least threshold for a vacancy and an interstitial, over 10 to 16 directions, against one study's least threshold for each atom, as measured by irradiation with electrons: Al in Al2O3, 16.4 against 18 eV (−9%, Radiation Effects 74, 181 (1983)); O in Al2O3, 21.6 against 76 eV (−72%, Radiation Effects 74, 181 (1983)); O in MgO, 19.7 against 49 eV (−60%, J. Chem. Phys. 90, 807 (1989)). Other measurements for O in Al2O3 run from 40 to 90 eV. The median error is 60%, against a pass mark of 25%. Of the 3 pairs whose measured values differ by a factor of 1.5 or more, 3 are in the right order, against a mark of 80%, and the error in their log ratios is 81% of those ratios' size, against a mark of 50%. That is 3 of the 6 atoms that were planned, and the rest were left out for their cost and their little use in chips. Our damage may be among any element and has to last only a picosecond or less, whereas a measurement is put down to one element, and sees only defects that last far longer. The cause of the miss isn't known. These lowest pairs were each run for 0.5 ps at about 280 K and at 890 K. That of O in Al2O3 healed in one of its two runs, but the next lowest, at 23.7 eV, lasted, as did the other two.", "crystal_in_r²SCAN": {"name": "Al2O3 (corundum structure)", "axes_in_which_directions_are_indexed_Å": {"a": [4.753, 0.0, 0.0], "b": [-2.376, 4.116, 0.0], "c": [0.0, 0.0, 12.973]}, "volume_per_atom_Å³": 8.46, "masses_Da": {"Al": 26.98, "O": 16.0}, "shortest_distance_between_the_supercell's_images_Å": 12.7, "the_struck_atom's_bonds_Å": {"O": [1.85, 1.85, 1.85, 1.97, 1.97, 1.97]}, "the_struck_atom's_Bader_charge": 2.52, "mean_Bader_charges": {"Al": 2.52, "O": -1.68}}, "threshold_in_r²SCAN_for_any_lasting_damage": {"least_found": {"eV": 16.4, "direction": "about 3° off [0 0 0 −1], 61° from pointing at a bonded neighbour"}, "mean_over_random_directions": {"eV": 51.2, "standard_error_eV": 10.7, "standard_error_as_percent": 21, "directions": 6, "note": "In 2 of its 6 directions, the kick empties a site of another element, and none of Al."}}, "threshold_in_r²SCAN_for_a_vacancy_and_an_interstitial": {"least_found": {"eV": 16.4, "direction": "random direction 4, along [0.05 0.95 −1 −0.04], 38° from pointing at a bonded neighbour"}, "mean_over_random_directions": {"eV": 51.2, "standard_error_eV": 10.7, "standard_error_as_percent": 21, "directions": 6, "note": "In 2 of its 6 directions, the kick empties a site of another element, and none of Al."}}, "by_direction_in_r²SCAN": [{"direction": "about 3° off [0 0 0 1], 46° from pointing at a bonded neighbour", "unit_vector": [0.016, 0.05, 0.999], "for_any_lasting_damage_eV": 26.0, "for_a_vacancy_and_an_interstitial_eV": 41.0, "note": "This direction was run again in a cell of the same size but another shape. The first, which other directions use, repeats along c after only four Al atoms, and kicks near c slid that whole endless column, which passed for damage.", "doubts": ["Some of these results are doubtful; see the notes after them."], "notes_on_the_results": {"doubts": ["At 27.1 eV an atom ends 0.77 bonds from its own site, close to where that site would count as empty or not, so the threshold for a vacancy may rest on our choice of that limit.", "At 29.7 eV an atom ends 0.77 bonds from its own site, close to where that site would count as empty or not, so the threshold for a vacancy may rest on our choice of that limit.", "At 35.7 eV an atom ends 0.77 bonds from its own site, close to where that site would count as empty or not, so the threshold for a vacancy may rest on our choice of that limit.", "At 39.1 eV an atom ends 0.77 bonds from its own site, close to where that site would count as empty or not, so the threshold for a vacancy may rest on our choice of that limit.", "At 42.8 eV an atom ends 0.85 bonds from its own site, close to where that site would count as empty or not, so the threshold for a vacancy may rest on our choice of that limit."]}}, {"direction": "about 3° off [0 0 0 −1], 61° from pointing at a bonded neighbour", "unit_vector": [0.052, 0.008, -0.999], "for_any_lasting_damage_eV": 16.4, "for_a_vacancy_and_an_interstitial_eV": 59.0, "note": "This direction was run again in a cell of the same size but another shape. The first, which other directions use, repeats along c after only four Al atoms, and kicks near c slid that whole endless column, which passed for damage. In this direction the damage was watched three times as long as in others, since that of one kick had healed, or seemed to change, after the usual time.", "doubts": ["Some of these results are doubtful; see the notes after them."], "notes_on_the_results": {"doubts": ["At 17.2 eV an atom ends 0.76 bonds from its own site, close to where that site would count as empty or not, so the threshold for a vacancy may rest on our choice of that limit.", "At 20.6 eV an atom ends 0.75 bonds from its own site, close to where that site would count as empty or not, so the threshold for a vacancy may rest on our choice of that limit.", "At 24.8 eV an atom ends 0.76 bonds from its own site, close to where that site would count as empty or not, so the threshold for a vacancy may rest on our choice of that limit.", "At 56.3 eV an atom ends 0.76 bonds from its own site, close to where that site would count as empty or not, so the threshold for a vacancy may rest on our choice of that limit.", "At 61.6 eV one of the 3 sites that count as empty has its own atom only 0.86 bonds away, so there may be one vacancy fewer."]}}, {"direction": "about 3° off [1 1 −2 0], 29° from pointing at a bonded neighbour", "unit_vector": [0.53, 0.847, 0.039], "for_any_lasting_damage_eV": 41.0, "for_a_vacancy_and_an_interstitial_eV": 41.0}, {"direction": "about 3° off [1 0 −1 0], 37° from pointing at a bonded neighbour", "unit_vector": [0.887, 0.462, -0.029], "for_any_lasting_damage_eV": 84.8, "for_a_vacancy_and_an_interstitial_eV": 84.8}, {"direction": "about 3° off the line of one of its bonds, towards that neighbour, 3° from pointing at a bonded neighbour", "unit_vector": [0.37, -0.83, -0.417], "for_any_lasting_damage_eV": 37.4, "for_a_vacancy_and_an_interstitial_eV": 37.4, "note": "The site that is emptied is one of O."}, {"direction": "about 3° off the line of one of its bonds, away from that neighbour, 14° from pointing at a bonded neighbour", "unit_vector": [-0.356, 0.795, 0.49], "for_any_lasting_damage_eV": 28.4, "for_a_vacancy_and_an_interstitial_eV": 28.4, "note": "The site that is emptied is one of O."}, {"direction": "random direction 1, along [0.57 0.43 −1 −0.31], 3° from pointing at a bonded neighbour", "unit_vector": [0.494, 0.717, -0.491], "for_any_lasting_damage_eV": 37.4, "for_a_vacancy_and_an_interstitial_eV": 37.4, "note": "The site that is emptied is one of O."}, {"direction": "random direction 2, along [1 −0.81 −0.19 −0.49], 39° from pointing at a bonded neighbour", "unit_vector": [0.718, -0.257, -0.646], "for_any_lasting_damage_eV": 53.8, "for_a_vacancy_and_an_interstitial_eV": 53.8, "doubts": ["Some of these results are doubtful; see the notes after them."], "notes_on_the_results": {"doubts": ["At 56.3 eV one of the 2 sites that count as empty has its own atom only 0.86 bonds away, so there may be one vacancy fewer."]}}, {"direction": "random direction 3, along [0.22 −0.47 0.25 1], 41° from pointing at a bonded neighbour", "unit_vector": [0.116, -0.22, 0.969], "for_any_lasting_damage_eV": 37.4, "for_a_vacancy_and_an_interstitial_eV": 37.4, "note": "This direction was run again in a cell of the same size but another shape. The first, which other directions use, repeats along c after only four Al atoms, and kicks near c slid that whole endless column, which passed for damage.", "doubts": ["Some of these results are doubtful; see the notes after them."], "notes_on_the_results": {"doubts": ["At 39.1 eV an atom ends 0.85 bonds from its own site, close to where that site would count as empty or not, so the threshold for a vacancy may rest on our choice of that limit."]}}, {"direction": "random direction 4, along [0.05 0.95 −1 −0.04], 38° from pointing at a bonded neighbour", "unit_vector": [0.048, 0.997, -0.064], "for_any_lasting_damage_eV": 16.4, "for_a_vacancy_and_an_interstitial_eV": 16.4}, {"direction": "random direction 5, along [1 −0.1 −0.9 0.02], 42° from pointing at a bonded neighbour", "unit_vector": [0.907, 0.421, 0.036], "for_any_lasting_damage_eV": 84.8, "for_a_vacancy_and_an_interstitial_eV": 84.8, "doubts": ["Some of these results are doubtful; see the notes after them."], "notes_on_the_results": {"doubts": ["At 88.7 eV one of the 2 sites that count as empty has its own atom only 0.85 bonds away, so there may be one vacancy fewer."]}}, {"direction": "random direction 6, along [1 −0.12 −0.88 −0.05], 38° from pointing at a bonded neighbour", "unit_vector": [0.912, 0.4, -0.085], "for_any_lasting_damage_eV": 77.5, "for_a_vacancy_and_an_interstitial_eV": 77.5, "note": "The site that is emptied is one of O."}], "structures": {"about": "Lengths are in Å, positions are Cartesian, and atoms are counted from 0.", "primitive_cell": {"symbols": ["Al", "Al", "Al", "Al", "O", "O", "O", "O", "O", "O"], "cell": [[2.3763, 1.3719, 4.3244], [-2.3763, 1.3719, 4.3244], [0.0, -2.7439, 4.3244]], "positions": [[0.0, 0.0, 8.4078], [0.0, 0.0, 4.5653], [0.0, 0.0, 11.0518], [0.0, 0.0, 1.9213], [-0.9205, -1.3719, 5.4054], [0.9205, 1.3719, 7.5676], [1.6484, -0.1112, 5.4054], [-1.6484, 0.1112, 7.5676], [-0.7279, 1.4831, 5.4054], [0.7279, -1.4831, 7.5676]]}, "struck_atom_of_the_primitive_cell": 0, "supercell_in_primitive_vectors": [[2, -3, 0], [-3, 0, 2], [0, 2, -3]], "struck_atom_of_the_supercell": {"number": 0, "starts_at": [-4.752, -2.744, -0.24]}}, "run_times": ["a leg of a r²SCAN trajectory in VASP, 248 runs (190 atoms): 242 to 4,888 s each on 32 vCPUs (AMD EPYC, Intel Xeon).", "r²SCAN relaxation after a trajectory, in VASP, 25 runs (190 atoms): 444 to 1,156 s each on 32 vCPUs (AMD EPYC, Intel Xeon)."]}